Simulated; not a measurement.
{"formula": "SrCuPS4", "space_group": "I-4", "property": "electronic permittivity and Born charges", "method": {"name": "HSE06 perturbation theory, with the ions held, on the structure from r²SCAN+rVV10", "program": "dft", "known_error": "In our tests of HSE06 on 19 crystals without moments, the electronic permittivity was typically 2% from the measured one, and at worst 35% too low."}, "notes": ["The indices and the reflectance, at normal incidence, hold well below the gap and above the vibrations, and the polarisability is by Clausius and Mossotti's relation. A single permittivity is a mean over directions, and the single index and the reflectance follow from the mean electronic permittivity. The principal indices are listed lowest first, and the birefringence is their spread.", "Tensors have x along a and y in the plane of a and b, and a Born tensor is that of the atom at its site's listed position, with a row for each direction of the field.", "The structure's stability wasn't tested in HSE06.", "The remaining notes are on the crystal's structure and ground state.", "r²SCAN+rVV10 puts Cu's and Ag's filled d levels too high, so such a compound's gap is typically 0.6 to 1.1 eV too narrow, and can close."], "values": {"electronic_permittivity": 4.75, "refractive_index": 2.18, "principal_refractive_indices": [2.074, 2.232, 2.232], "birefringence": 0.158, "reflectance_below_the_gap": 0.138, "electronic_polarisability_Å3_per_formula_unit": 22.3, "electronic_permittivity_tensor": [[4.98, 0, 0], [0, 4.98, 0], [0, 0, 4.3]], "born_charges_e": [{"site": "Sr", "mean": 2.45, "tensor": [[2.48, 0.2, 0], [-0.2, 2.48, 0], [0, 0, 2.41]]}, {"site": "Cu", "mean": 0.66, "tensor": [[0.75, 0.23, 0], [-0.23, 0.75, 0], [0, 0, 0.48]]}, {"site": "P", "mean": 2.63, "tensor": [[3.09, 0.81, 0], [-0.81, 3.09, 0], [0, 0, 1.71]]}, {"site": "S", "mean": -1.44, "tensor": [[-1.68, -0.08, -0.37], [0.54, -1.48, 0.02], [-0.61, 0.18, -1.15]]}]}, "structure": {"cell": {"a": 6.572, "c": 7.772}, "sites": [["Sr", "2a", 0, 0, 0], ["Cu", "2b", 0, 0, 0.5], ["P", "2c", 0, 0.5, 0.25], ["S", "8g", 0.1543, 0.2632, 0.3672]], "relaxed_in": "r²SCAN+rVV10", "starting_structure": "a calculated one from the Alexandria database"}, "ground_state": {"method": "r²SCAN+rVV10", "program": "dft", "energy_above_hull_meV_per_atom": 114, "magnetic_order": "none"}, "run_times": {"this_property": ["HSE06 single point (7 atoms, 3×3×3 k-mesh): 6 s on 16 vCPUs (AMD EPYC).", "HSE06 DFPT permittivity and Born charges with their ground state (7 atoms, 3×3×3 k-mesh, further k-points of its own for the field's response): 25 s on 16 vCPUs (AMD EPYC).", "Together these used 8.3 vCPU-minutes."]}}